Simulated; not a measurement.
{"material": "Pmmn TaNi₃(010) on Pm-3m VTc(110)", "family": "joints between two conductors", "design": {"substrate": "VTc", "film": "TaNi3", "fit": 1}, "method": "One abrupt interface between two stoichiometric slabs in vacuum, at 0 K, with the film strained to the substrate. Indices are on the axes of each space group's standard setting. Each crystal was relaxed beforehand in r²SCAN+rVV10 in VASP. The learned potential PET-MAD ranked its faces and endings, and with D3 chose the arrangement, and but for magnetic metals and some other magnets set the film's thinning and inner displacements and each slab's far face, which DFT holds as they are. r²SCAN+rVV10 in our DFT code (PAW, 480 eV, dipole correction) relaxed up to 6 Å on each side of the interface, and the same atoms of each slab alone, for up to three pairs of endings. The values are those of the pair with the highest work of separation less the cost of its two cuts, which is the potential's less what the bare slabs gain in DFT.", "check_against_measurements": {"summary": "The works were compared with published values for 30 pairs. The 6 pairs of solid elements, whose values rest on estimated surface energies, were 0.27 J/m² off (root mean square), but the 24 of a metal on a carbide, nitride or boride, mostly measured as liquid drops and then raised by 28% (the median by which the solid metals' calculated surface energies exceed their liquids' measured surface tensions), were 1.3 J/m² too high on average, and their differences hardly beat predicting none (1.15 against 1.26 J/m²). The work functions of 41 faces, nearly all of elements, were 0.31 eV off, and 0.11 eV too low on average. Works between other compounds, and the distance, are unchecked. About a fifth of the library was added after this comparison: most of its magnets, ordered alloys and semimetals, every crystal of over 24 atoms, and those with Pr, Nd or a noble gas.", "properties": {"work of separation": {"bar": "missed, with an error in a change of 1.18 J/m², against a bar of 0.45 and 1.44 for predicting no change", "least_change_taken_as_resolved": "1.45 J/m²"}, "contact potential": {"bar": "missed, with an error in a change of 0.41 eV, against a bar of 0.30 and 0.82 for predicting no change", "least_change_taken_as_resolved": "0.45 eV"}}}, "warnings": ["Nothing tests how far the two crystals would react in time, or whether this interface could be grown. Other faces, endings or oxygen contents can give very different values."], "substrate": {"formula": "VTc", "space_group": "Pm-3m", "lattice_lengths_A": [3.003, 3.003, 3.003], "face": "(110)", "cells_in_the_ending": 1, "outer_planes_before_relaxing": "VTc, VTc at 2.1 Å", "on_the_relaxed_bare_face": "each element's outermost atom lies at a depth of 0.0 Å for Tc and 0.0 Å for V", "bare_work_function_eV": 4.85}, "film": {"formula": "TaNi3", "space_group": "Pmmn", "lattice_lengths_A": [4.198, 5.043, 4.493], "face": "(010)", "cells_in_the_ending": 1, "outer_planes_before_relaxing": "Ni₂, TaNi at 1.3 Å, Ni₂ at 2.5 Å", "on_the_relaxed_bare_face": "each element's outermost atom lies at a depth of 0.0 Å for Ni and 1.2 Å for Ta", "note": "The lattice lengths are the unstrained crystal's, and the bare levels the strained film's.", "bare_work_function_eV": 4.75}, "fit": "2 cells of TaNi₃(010) on 3 of VTc(110), with [100] along [1-10], in 38.3 Å² and 76 atoms; the film is strained by +1.2% and +0.3% in the plane and −0.3% along its normal", "values": {"work_of_separation_J_per_m2": 5.19, "shortest_distance_across_A": 2.33, "contact_potential_eV": -0.1}, "standard_errors": {"work_of_separation_J_per_m2": 0.1, "contact_potential_eV": 0.17, "shortest_distance_across_A": 0.03}, "definitions": {"work_of_separation_J_per_m2": "The energy to part the interface into two relaxed slabs, with the film still strained.", "shortest_distance_across_A": "The shortest distance between an atom of the substrate and one of the film.", "contact_potential_eV": "The film's work function less the substrate's, on the bare faces that join.", "standard_errors": "Rough allowances for tied endings, a field in a slab, charge in r²SCAN's bands or a semimetal's gap on the k-mesh. They aren't statistical, and leave out the method's own error."}, "search": ["the learned potential PET-MAD, with D3's dispersion, relaxed 30 placings of 3 pairs of endings, and has a work of separation of 5.21 J/m² for this one", "VTc ends, before relaxing and in one cell of its face, in VTc, VTc at 2.1 Å", "TaNi₃ ends, before relaxing and in one cell of its face, in Ni₂, TaNi at 1.3 Å, Ni₂ at 2.5 Å"], "other_endings": ["in the same DFT with TaNi₃ ending in Ni, TaNi at 1.3 Å, Ni₂ at 2.5 Å (the cut goes through a plane of Ni₂, and leaves it partly filled, with Ni), which ranks 0.05 J/m² behind: contact potential −0.45 eV and work of separation 5.38 J/m², with a bare work function of 4.40 eV for TaNi₃ and Ni–V nearest across (its joined cell's furthest atom, of Ni, moved 1.36 Å; less sure, for a rearranged joined cell)", "in the same DFT with TaNi₃ ending in TaNi, Ni₂ at 1.3 Å, TaNi at 2.5 Å, which ranks 0.42 J/m² behind: contact potential −0.97 eV and work of separation 4.77 J/m², with a bare work function of 3.88 eV for TaNi₃ and Ni–V nearest across (its joined cell's furthest atom, of Ni, moved 0.39 Å)", "another pair of endings ties with the first, in this ranking or in the potential's alone, so its values could have come first"], "bonding": "shortest distance across 2.33 Å (Ni–V, the film's atom first); contacts within 1.17 times their covalent radii and 0.7 Å of both atoms' shortest: Ni–V 18.3 per nm² at 2.33–3.11 Å, Ni–Tc 18.3 per nm² at 2.37–3.13 Å, Ta–Tc 2.6 per nm² at 3.13 Å, Ta–V 2.6 per nm² at 3.23 Å", "structure": {"cell_A": [[0.0, 4.247, 0.0], [-9.009, 0.0, 0.0], [0.0, 0.0, 38.4]], "symbols": "V Tc V Tc V Tc V Tc V Tc V Tc V Tc V Tc V Tc V Tc V Tc V Tc V Tc V Tc V Tc V Tc V Tc V Tc Ta Ni Ni Ni Ta Ni Ni Ni Ta Ni Ni Ni Ta Ni Ni Ni Ta Ni Ni Ni Ta Ni Ni Ni Ta Ni Ni Ni Ta Ni Ni Ni Ta Ni Ni Ni Ta Ni Ni Ni", "substrate_atoms": 36, "positions_from_the_learned_potential_A": [[-6.0, 2.12, 7.5], [-4.5, 4.24, 7.53], [-6.0, 4.24, 9.53], [-4.5, 2.12, 9.55], [-6.01, 2.12, 11.65], [-4.5, 4.25, 11.64], [-6.0, 4.24, 13.74], [-4.5, 2.12, 13.75], [-6.01, 2.08, 15.85], [-4.5, 4.25, 15.87], [-5.98, 4.13, 17.9], [-4.51, 2.13, 18.01], [-3.0, 2.12, 7.5], [-1.49, 4.24, 7.53], [-3.0, 4.24, 9.53], [-1.5, 2.12, 9.55], [-3.0, 2.12, 11.65], [-1.5, 4.25, 11.64], [-3.01, 0.01, 13.74], [-1.51, 2.14, 13.75], [-3.0, 2.16, 15.86], [-1.5, 0.05, 15.84], [-3.04, 0.13, 17.97], [-1.46, 2.24, 17.85], [-9.0, 2.12, 7.5], [-7.5, 4.24, 7.53], [-9.01, 4.24, 9.53], [-7.51, 2.12, 9.55], [-0.0, 2.12, 11.65], [-7.51, 4.25, 11.64], [-0.0, 0.0, 13.74], [-7.51, 2.11, 13.74], [-0.01, 2.13, 15.83], [-7.51, 4.19, 15.83], [-9.0, 0.01, 18.03], [-7.53, 2.02, 17.84], [-0.63, 3.14, 30.78], [-3.74, 1.02, 30.9], [-2.94, 3.14, 29.71], [-1.55, 1.02, 29.72], [-3.82, 1.02, 28.46], [-0.8, 3.14, 28.42], [-1.53, 1.02, 27.17], [-2.96, 3.14, 27.16], [-0.67, 3.14, 25.91], [-3.69, 1.02, 25.91], [-2.96, 3.14, 24.68], [-1.54, 1.02, 24.67], [-3.83, 1.02, 23.38], [-0.8, 3.14, 23.42], [-1.56, 1.0, 22.21], [-2.95, 3.14, 22.2], [-0.62, 3.08, 20.92], [-3.76, 0.98, 20.78], [-2.85, 2.98, 19.83], [-1.57, 0.82, 19.83], [-5.14, 3.14, 30.78], [-8.24, 1.02, 30.9], [-7.45, 3.14, 29.71], [-6.06, 1.02, 29.72], [-8.33, 1.02, 28.46], [-5.31, 3.14, 28.42], [-6.04, 1.02, 27.17], [-7.46, 3.14, 27.16], [-5.18, 3.14, 25.91], [-8.2, 1.02, 25.91], [-7.46, 3.14, 24.68], [-6.04, 1.02, 24.67], [-8.34, 1.01, 23.38], [-5.3, 3.14, 23.41], [-6.05, 1.02, 22.2], [-7.45, 3.14, 22.21], [-5.12, 3.19, 20.89], [-8.25, 1.07, 20.81], [-7.37, 3.32, 19.83], [-6.11, 1.18, 19.83]], "relaxed_positions_A": [[-6.0, 2.12, 7.5], [-4.5, 4.24, 7.53], [-6.0, 4.24, 9.53], [-4.5, 2.12, 9.55], [-6.01, 2.12, 11.65], [-4.5, 4.25, 11.64], [-6.0, 4.23, 13.77], [-4.5, 2.12, 13.77], [-6.01, 2.08, 15.88], [-4.5, 4.24, 15.89], [-5.96, 4.14, 17.94], [-4.51, 2.13, 18.06], [-3.0, 2.12, 7.5], [-1.49, 4.24, 7.53], [-3.0, 4.24, 9.53], [-1.5, 2.12, 9.55], [-3.0, 2.12, 11.65], [-1.5, 4.25, 11.64], [-3.0, 0.01, 13.77], [-1.5, 2.14, 13.76], [-2.99, 2.15, 15.89], [-1.5, 0.05, 15.87], [-3.03, 0.11, 17.98], [-1.44, 2.24, 17.92], [-9.0, 2.12, 7.5], [-7.5, 4.24, 7.53], [-9.01, 4.24, 9.53], [-7.51, 2.12, 9.55], [-0.0, 2.12, 11.65], [-7.51, 4.25, 11.64], [0.0, 0.0, 13.76], [-7.5, 2.11, 13.76], [0.0, 2.13, 15.87], [-7.51, 4.2, 15.85], [-9.0, 0.02, 18.05], [-7.51, 2.02, 17.9], [-0.65, 3.13, 30.85], [-3.75, 1.01, 30.97], [-2.96, 3.13, 29.78], [-1.57, 1.01, 29.79], [-3.84, 1.01, 28.53], [-0.82, 3.13, 28.49], [-1.55, 1.01, 27.24], [-2.97, 3.13, 27.23], [-0.69, 3.13, 25.98], [-3.7, 1.01, 25.98], [-2.98, 3.13, 24.73], [-1.55, 1.01, 24.74], [-3.84, 1.01, 23.44], [-0.82, 3.13, 23.49], [-1.56, 0.98, 22.25], [-2.96, 3.12, 22.25], [-0.64, 3.06, 20.97], [-3.76, 0.96, 20.86], [-2.88, 2.96, 19.86], [-1.59, 0.79, 19.86], [-5.15, 3.13, 30.85], [-8.26, 1.01, 30.97], [-7.46, 3.13, 29.78], [-6.07, 1.01, 29.79], [-8.34, 1.01, 28.53], [-5.32, 3.13, 28.49], [-6.05, 1.01, 27.24], [-7.48, 3.13, 27.23], [-5.19, 3.13, 25.98], [-8.21, 1.01, 25.98], [-7.48, 3.13, 24.73], [-6.05, 1.01, 24.74], [-8.35, 1.01, 23.45], [-5.32, 3.14, 23.48], [-6.07, 1.03, 22.26], [-7.46, 3.14, 22.26], [-5.14, 3.18, 20.94], [-8.25, 1.05, 20.89], [-7.39, 3.32, 19.87], [-6.13, 1.19, 19.87]], "largest_force_eV_per_A": 0.019}, "run_times": ["structure search with the learned potential PET-MAD and D3 (76 atoms): 171 s on 16 vCPUs (AMD EPYC).", "r²SCAN+rVV10 relaxation of a slab in our DFT code, 7 runs (36 to 76 atoms): 37 to 371 s each on 16 vCPUs (AMD EPYC, Intel Xeon).", "r²SCAN+rVV10 single point of a slab in our DFT code, 7 runs (36 to 76 atoms): 32 to 411 s each on 16 vCPUs (Intel Xeon)."]}